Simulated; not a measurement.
{"formula": "CuZn3InS5", "space_group": "P1", "property": "spontaneous polarisation and its reversal", "method": {"name": "r²SCAN, by the Berry phase along a path from a relaxed non-polar structure, at 0 K", "program": "The DFT code, with our own scripts for that structure, the path, the branch and the barrier", "known_error": "The error of these figures isn't known, since our tests against measurement counted no such run."}, "notes": ["Of six far references that were found, DFT was given only the two that a learned potential, PET-OMat, chose after relaxing each itself. No value here is the potential's.", "References were sought only in the crystal's primitive cell. An antipolar order that needs a larger cell wasn't tried, and could lie far lower, even below the crystal.", "The search can miss a real ferroelectric, as in our tests it did NaNO₂, which reverses by turning its groups.", "The remaining notes are on the crystal's structure and ground state.", "r²SCAN puts Cu's and Ag's filled d levels too high, so such a compound's gap is typically 0.6 to 1.1 eV too narrow, and can close."], "caution": "Some of these results are doubtful; see the notes after them.", "structure": {"cell": {"a": 6.321, "b": 6.658, "c": 10.172, "alpha": 109.11, "beta": 90.02, "gamma": 89.97}, "sites": [["Cu", "1a", 0, 0, 0], ["Cu", "1a", 0.4993, 0.8712, 0.3973], ["Zn", "1a", 0.0033, 0.2028, 0.4015], ["Zn", "1a", 0.4972, 0.265, 0.2067], ["Zn", "1a", 0.496, 0.4629, 0.5892], ["Zn", "1a", 0.4987, 0.6697, 0.0017], ["Zn", "1a", 0.9903, 0.4022, 0.7944], ["Zn", "1a", 0.9972, 0.7995, 0.598], ["In", "1a", 0.499, 0.0616, 0.7994], ["In", "1a", 0.9978, 0.5984, 0.1997], ["S", "1a", 0.3627, 0.9988, 0.0099], ["S", "1a", 0.3657, 0.4143, 0.7971], ["S", "1a", 0.3674, 0.7907, 0.5868], ["S", "1a", 0.3694, 0.1957, 0.3999], ["S", "1a", 0.3907, 0.6001, 0.2006], ["S", "1a", 0.8624, 0.88, 0.4077], ["S", "1a", 0.8675, 0.2478, 0.1984], ["S", "1a", 0.8677, 0.6714, 0.9895], ["S", "1a", 0.8672, 0.4698, 0.5974], ["S", "1a", 0.8913, 0.0678, 0.8014]], "relaxed_in": "r²SCAN", "starting_structure": "a calculated one from the Materials Project"}, "values": {"spontaneous_polarisation_μC_per_cm2": null, "switching_barrier_upper_bound_meV_per_atom": null, "polar_well_depth_upper_bound_meV_per_atom": null, "ideal_switching_field_upper_bound_MV_per_cm": null}, "ground_state": {"method": "r²SCAN", "program": "dft", "energy_above_hull_meV_per_atom": 11, "magnetic_order": "none"}, "notes_on_the_results": {"notes": ["This run failed a check, so its figures are only in these notes, as calculated, and aren't given as values. The route that was found is so long and so high that it says little of the crystal's own polarisation.", "The polarisation came out as 26.2 μC/cm², along [1 −0.22 0.1]. The polarisation is the change from the reference, a non-polar structure halfway to the reversed crystal, on the one branch that the Berry phase follows over 11 points of a path from there to the crystal, which are interpolated and not relaxed. It is the charge that this route carries, and one that moves other atoms, or turns whole molecules, can give another size or the opposite sign.", "Relaxed with its symmetry held, the reference has space group P-1, and came out 217 meV per atom above the crystal.", "With its own axes and origin, it has a = 6.438 Å, b = 6.964 Å, c = 10.42 Å, alpha = 108.69°, beta = 90.46° and gamma = 90.32°, with Cu at 1a (0, 0, 0), Cu at 1f (0.5, 0, 0.5), Zn at 1b (0, 0, 0.5), Zn at 1d (0.5, 0, 0), Zn at 2i (0.1403, 0.3814, 0.3874), Zn at 2i (0.3508, 0.5093, 0.7393), In at 2i (0.1401, 0.7236, 0.1868), S at 2i (0.2183, 0.6449, 0.5844), S at 2i (0.2242, 0.2144, 0.7567), S at 2i (0.2421, 0.7833, 0.9671), S at 2i (0.2599, 0.0428, 0.3713) and S at 2i (0.2996, 0.4103, 0.1956).", "From the reference to the crystal, the crystal's sites move along the polarisation by Cu1 −1.03, Cu2 −1.03, Zn1 +0.19, Zn2 +0.14, Zn3 +1.34, Zn4 −0.44, Zn5 +1.35, Zn6 −0.46, In1 +1.49, In2 +0.06, S1 +0.04, S2 −0.33, S3 −0.18, S4 +0.13, S5 +0.21, S6 +0.09, S7 +0.28, S8 −0.11, S9 −0.17 and S10 +0.04 Å, measured from the mean of the S atoms.", "Barrier to reversal: at most 249 meV per atom, at 58% of the way from the crystal to the reference. The points between the two are interpolated and not relaxed, so the hump may be far smaller or absent on a better path, and another route could be easier. Without the hump, the barrier would be the reference's own height.", "Ideal switching field: at most 189 MV/cm, from the path's steepest slope of the energy against the polarisation, with the whole crystal turning over at once. Real crystals switch at far lower fields, by moving the walls between domains, if they don't break down first.", "The path has a gap at every point that was calculated, and the reference's is 1.75 eV.", "Another reference, in space group P-1, lies 254 meV per atom above the crystal. Its unrelaxed path's barrier is 409 meV per atom. By that route the polarisation would be 26.0 μC/cm² along [1 0.28 0.1], since other atoms end in other places, and so more or less charge is carried across the crystal.", "The search found only far references, which take a large shear, or a shift of over 1.2 Å for some atom or 0.56 Å as a root mean square. A real crystal may well not switch by so long a route."]}, "run_times": {"this_property": ["The learned potential PET-OMat, screening of polarisation-switching paths (20 atoms, 6 paths): 30 s on 4 vCPUs (Intel Xeon).", "r²SCAN relaxation, 3 runs (20 atoms): from 67 s (24 k-points, 12 steps) to 81 s (24 k-points, 10 steps) on 4 vCPUs (Intel Xeon), summing to 3.6 min.", "r²SCAN single point, 2 runs (20 atoms): 35 s (90 k-points) and 39 s (96 k-points) on 4 vCPUs (AMD EPYC).", "r²SCAN single point with band energies, 5 runs (20 atoms): from 14 s (24 k-points, bands at 29 k-points) to 2.7 min (60 k-points, bands at 186 k-points) on 4 vCPUs, summing to 5.8 min.", "r²SCAN single point with Berry-phase polarisation, 20 runs (20 atoms, 75 k-points): 39 s to 3.8 min each on 4 vCPUs, summing to 30 min.", "r²SCAN single point with Berry-phase polarisation (20 atoms, 75 k-points): 13 s on 16 vCPUs (AMD EPYC).", "Together these used 2.8 vCPU-hours."]}}